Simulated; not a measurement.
{"formula": "RbMgPuBr6", "space_group": "P-31c", "property": "effective masses", "method": {"name": "r²SCAN+rVV10 without spin–orbit coupling or phonons, as the bare bands' conductivity masses, averaged over each edge's carriers at 300 K", "program": "The DFT code and BoltzTraP2 26.3.1"}, "notes": ["A carrier's mass is the harmonic mean over directions.", "The distance to the next band is the least at one k-point, among the states within 0.1 eV of the edge.", "The masses are averaged over magnetic domains.", "A density-of-states mass is that of one band with both spins which would hold as many carriers.", "The moments are held in their order, which a real crystal may have lost at 300 K. Another order, even of nearly the same energy, can halve or double a heavy mass.", "Values are capped at 50 mₑ. A heavier mass is only rough, and the interpolation's noise can make it far too light.", "In reality an actinide's 5f bands are much changed by spin–orbit coupling and by correlation, which are left out, so the figures for any edge that is made of them are only a rough guide.", "The remaining notes are on the crystal's structure and ground state.", "A partly filled 5f shell has several states in r²SCAN, and a calculation can end in one that is up to 0.1 eV per atom above the lowest, with another gap and another ranking of the magnetic orders.", "r²SCAN puts the filled 5f levels of plutonium too high and the empty ones too low, so the real gap may be much wider than r²SCAN's, as it was by 1.5 to 2 eV in our tests of three dioxides.", "With spin–orbit coupling a gap in r²SCAN+rVV10 is usually too narrow, so it needn't be nearer the real one than the gap without.", "r²SCAN+rVV10 can choose the wrong magnetic order, or give one to a crystal that really has none."], "caution": "Some of these results are doubtful; see the notes after them.", "structure": {"cell": {"a": 7.233, "c": 14.37}, "sites": [["Rb", "2b", 0, 0, 0], ["Mg", "2c", "1/3", "2/3", 0.25], ["Pu", "2d", "2/3", "1/3", 0.25], ["Br", "12i", 0.0205, 0.3823, 0.1399]], "relaxed_in": "r²SCAN+rVV10", "starting_structure": "a calculated one from the Alexandria database"}, "values": {"electron_mass_mₑ": 40, "electron_masses_by_direction_mₑ": {"in the ab plane": 27, "along c": "over 50"}, "electron_density_of_states_mass_mₑ": 11, "effective_density_of_conduction_states_at_300_K_per_cm3": 8.8e+20, "conduction_bottom_at": "M", "distance_to_the_next_conduction_band_of_its_spin_eV": 0.0, "distance_to_the_conduction_bottom_of_the_other_spin_eV": 1.69, "hole_mass_mₑ": "over 50", "hole_masses_by_direction_mₑ": {"in the ab plane": "over 50", "along c": "over 50"}, "hole_density_of_states_mass_mₑ": 22, "effective_density_of_valence_states_at_300_K_per_cm3": 2.6e+21, "valence_top_at": "L", "distance_to_the_next_valence_band_of_its_spin_eV": 0.0, "distance_to_the_valence_top_of_the_other_spin_eV": 1.83}, "ground_state": {"method": "r²SCAN+rVV10", "program": "dft", "energy_above_hull_meV_per_atom": 50, "magnetic_order": "ferromagnetic", "kind_of_order_is_decided_in_this_method": false}, "notes_on_the_results": {"notes": ["Electrons, whose edge lies at M: 26.8 mₑ in the ab plane and 860 along c, with a harmonic mean of 39.6. Their density-of-states mass, that of one band with both spins which would hold as many carriers as all their valleys do, is 10.7 mₑ. At the edge's own wavevector, the next band of its spin lies 0.01 eV higher. Among the states within 0.1 eV of the edge, that vertical distance falls to zero. The other spin's edge lies about 1.69 eV higher.", "The valence band comes within 0.02 eV of its top at M too.", "Holes, whose edge lies at L: 1600 mₑ in the ab plane and 4600 along c, with a harmonic mean of 2000. Their band comes within 0.02 eV of that edge at M, where the gap counts as direct. Their density-of-states mass, that of one band with both spins which would hold as many carriers as all their valleys do, is 22.0 mₑ. Two bands of one spin meet at the edge, to within 5 meV. The other spin's edge lies about 1.83 eV lower.", "HSE06 puts the valence top at Γ, so the holes' masses may differ from these.", "The gap of these bands, 1.07 eV, is well under HSE06's, 3.41, so their edges may be other states than the real ones, or have other shapes.", "The remaining notes are on the crystal's structure and ground state.", "The ground state's moments on plutonium are the spins alone, without the orbital moments that spin–orbit coupling brings. The real moments on plutonium, and their order, may be quite different, or they may vanish.", "The magnetic order is undecided, since the lowest states are too close to rank with confidence.", "A distortion to a lower symmetry strains the crystal by up to 0.2% and shifts atoms by up to 0.02 Å, which is averaged out in the structure that is given."], "on_the_method": {"known_error": "We have no test on magnets or on bands as narrow as its electrons' and holes', whose masses depend strongly on the functional, and whose real carriers often hop as small polarons."}}, "run_times": {"this_property": ["r²SCAN+rVV10 single point with band energies, 4 runs (18 atoms, 60 k-points, spin-polarised): from 2.0 min (bands at 49 k-points) to 8.9 min (bands at 320 k-points) on 16 vCPUs (Intel Xeon), summing to 20 min.", "BoltzTraP2, band interpolation and Boltzmann transport (18 atoms, 10 bands, 41 irreducible k-points): 6 s on 4 vCPUs (AMD EPYC).", "Together these used 5.4 vCPU-hours."]}}